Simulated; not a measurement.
{"formula": "ZrO2", "space_group": "P4_2/nmc", "property": "point defect", "of": {"defect": "interstitial Na"}, "method": {"name": "HSE06 supercell at one k-point, with the atoms relaxed from where r²SCAN left them after a search in PBEsol, and corrected for its size, with r²SCAN's changes of energy in a larger supercell of 144 atoms", "program": "VASP 6.6.1, with our DFT code for the band gap and the permittivities, and pydefect 0.10.1 for the correction", "known_error": "This sort of defect wasn't checked systematically, but donors' levels deeper than 0.1 eV were 0.3 eV from measured ones on average, and anion vacancies' 0.5 eV; those tests had no larger supercell and no relaxation in the hybrid. This method failed a later check on impurities of many sorts, though it would have passed without the cases in Ge. It missed 11 of 52 measured levels, and we allowed at most a fifth. With each missed one put at a band edge, it was off by 17% of the gap on average, and a guess of mid-gap by 24%. That leaves out 54 more, which it hadn't settled or hadn't been run for. Of the 33 in hosts other than Ge it missed 2, and was off by 9%, against that guess's 24%."}, "notes": ["Charges from +1 to −1 were calculated, in a supercell of 60 atoms whose images lie 9.6 Å apart. There, at one mean-value k-point, away from Γ, VASP relaxed six defect structures with PBEsol, and then, with r²SCAN, the best at each charge that the defect held. A relaxation stops, often at its first step in the second functional, once it is predicted to gain under 4 meV more in the first or 8 meV in the second, and that gain is counted. One that runs out of steps may have up to 50 meV left. The size correction (after Kumagai and Oba) uses a static permittivity of 18 to 75 by axis.", "Only its likeliest places were calculated, so a lower one may have been missed. Only the nearest neighbours are listed, so longer bonds may be left out.", "The remaining notes are on the crystal's structure and ground state.", "The gap in r²SCAN is typically 20 to 30% too narrow, by our tests."], "caution": "Some of these results are doubtful; see the notes after them.", "structure": {"origin_choice": 2, "cell": {"a": 3.601, "c": 5.228}, "sites": [["Zr", "2a", 0.75, 0.25, 0.75], ["O", "4d", 0.25, 0.25, 0.0532]], "relaxed_in": "r²SCAN", "starting_structure": "a calculated one from the Materials Project"}, "values": {"host_band_gap_eV": 5.73, "stable_charges": [1, 0], "further_charges_may_be_stable": true, "transition_levels": [{"charges": "+1/0", "above_valence_band_eV": null, "below_conduction_band_eV": null}]}, "ground_state": {"method": "r²SCAN", "program": "our DFT code", "energy_above_hull_meV_per_atom": 27, "magnetic_order": "none"}, "notes_on_the_results": {"notes": ["VASP then relaxed the perfect cell and three of the defect's structures in HSE06, on the same lattice. The perfect cell's atoms moved by up to 0.01 Å, which gained 0.01 eV, and the defect's structures were given the same moves beforehand. The valence-band top is the perfect cell's highest level, moved by r²SCAN's step from its k-point to the true top. The gap of 5.73 eV is HSE06's by our DFT code on r²SCAN's structure, plus the 0.02 eV by which relaxing widened it at the cell's k-point.", "With r²SCAN, VASP also relaxed the states that are stable or nearly so in a larger supercell, of 144 atoms whose images lie 12.7 Å apart, and corrected them likewise. That changed their energies by +0.04 eV at +1 and +0.09 eV at 0. HSE06 wasn't run in that cell, and its energies at those charges are given the same changes.", "As the Fermi level rises through the gap, the defect's charge goes from +1 to 0. (+1/0) isn't settled: at a charge of 0, the study in r²SCAN, with self-interaction taken out, traps its electron, and the hybrid binds it less than that study does, and by under 0.6 eV if at all, starting from a structure from that study. It isn't known whether the defect can turn negative.", "Counting from the valence-band top, the study from r²SCAN's energies, in HSE06's gap of 5.71 eV on r²SCAN's structure, has (+1/0) at 5.24 eV. That study's energy at a charge of 0 isn't plain r²SCAN's, whose self-interaction tends to spread a carrier. The trapped electron's energy is taken from its orbital, as calculated in the same structure without that carrier.", "At a charge of +1, it has 8 O at 2.17 to 2.37 Å.", "The defect's own relaxation in HSE06 gained 0.01 eV at +1. With self-interaction taken out, the study in r²SCAN traps an electron 0.46 eV from the conduction-band bottom, at a charge of 0. Methods can differ by half an eV or more on such a carrier, even on one structure.", "These further numbers aren't settled. A state at a charge of 0 isn't counted, since a carrier is bound less than in r²SCAN with its self-interaction taken out. If it is counted, then by HSE06's own states, at +1 and 0, (+1/0) lies 0.24 eV below the conduction-band bottom.", "No starting structure put a second electron into the first one's distortion, so a state with two may lie lower than any here, which would deepen its level or add one.", "HSE06 often makes so wide a gap too narrow, by a few tenths of an eV or, in the widest, by over 2 eV, so levels may lie further from one edge or both than is given, and one just inside the true gap may be missed.", "The functionals r²SCAN, HSE06 and DD-RSH-CAM agree that this defect can turn positive (a donor level), and that it is stable at a charge of +1 and 0. A level counts here however deep it is, and needn't dope the crystal. Further charges may be stable in each. The one level that can be compared is (+1/0): r²SCAN and DD-RSH-CAM put it 92% and 91% of the way up their gaps, and differ by 1% of the gap. Levels that aren't settled in HSE06 are left out of this comparison, and the functionals may differ more on those. These results aren't independent: each hybrid starts from r²SCAN's structures and spins and tries no other charge, and r²SCAN takes HSE06's band edges.", "Across a series of dopants between the atoms in this crystal, r²SCAN, HSE06 and DD-RSH-CAM mostly agree on the trend of the levels that all three give as values. Among 11 dopants, 33 pairs of those levels have the same charges and lie at least 5% of the gap apart in some functional, and all three put 28 of these pairs in the same order. That leaves out any level that one of them doesn't settle, on which they may agree less. On whether a dopant can turn positive, negative, both or neither anywhere in the gap, they agree for 10 of the 11 whose stable charges all three give.", "The remaining notes are on the crystal's structure and ground state.", "The crystal lies 27 meV per atom above another structure of this formula, a measured one (COD 2300296) in space group P2_1/c."]}, "run_times": {"this_property": ["Our DFT code, r²SCAN single point (6 atoms, 150 k-points): 6 s on 4 vCPUs (Intel Xeon).", "Our DFT code, HSE06 single point with band energies (6 atoms, 72 k-points, bands at 4 k-points): 11 s on 16 vCPUs (AMD EPYC).", "Our DFT code, r²SCAN single point with band energies (6 atoms, 256 k-points, bands at 4 k-points): 9 s on 4 vCPUs (Intel Xeon).", "Our DFT code, r²SCAN DFPT Γ-point phonons, permittivity and Born charges with their ground state (6 atoms, 150 k-points, further k-points of its own for the field's response): 19 s on 4 vCPUs (AMD EPYC).", "pydefect, finite-size charge corrections, 15 runs: 2 to 4 s each on 4 vCPUs, summing to 35 s.", "Its runs, timed or not, include those on the perfect crystal, and the semilocal search for the defect's structures."]}}